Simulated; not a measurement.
{"step": "CH4* → CH3* + H*", "face": "Ti₅Si₃(0001)", "about": "Part of a network of reactions for the thermal atomic layer deposition of Ti5Si3 on itself. The slab was cut from the crystal at rev-vdW-DF2's lattice (a = 7.444, c = 5.105 Å), and is 7.7 Å thick, with its lowest 53% of atoms held and Si and Ti outermost. In rev-vdW-DF2 it had the lowest surface energy of 13 endings of 3 low-index faces that aren't polar, each in its smallest cell, at chemical potentials midway between those of the film's equilibria with its two neighbouring solids. It's a magnet in rev-vdW-DF2, with up to 0.3 μB on an atom, and the learned potentials that proposed its structures take no spin. In rev-vdW-DF2's tests of this slab with Cl, CO and an adatom, a finer k-mesh than the energies' moved an energy of adsorption by up to 0.005 eV (0.2%), and more held layers by 0.08 eV (3.8%), where the percentages are of those energies' mean size. The moments lie in the slab's held underside, and the calculated crystal has none. They vary by a few μB a cell with the method and the k-mesh, at little cost in energy. r²SCAN+rVV10 would make the clean slab a stronger magnet, and 10 meV an atom lower than without spin, but that state isn't used.", "method": "Plane-wave PAW DFT in our DFT code. rev-vdW-DF2 made the structures and vibrations, from starts that learned potentials proposed, and r²SCAN+rVV10, optB88-vdW and RPBE are single points on those structures. optB88-vdW is close kin to rev-vdW-DF2, so their agreement shows little, and RPBE has no dispersion, so it binds large fragments too weakly. A star marks what is adsorbed. Each fragment is alone in its cell on a clean face, where a film that grows is crowded and rough. Energies are electronic, with no zero-point energy unless they say so. The slab is Ti54Si36, with its lowest 48 atoms held, in a cell of 1.44 nm² by 25 Å, with a dipole correction. Its k-mesh is 2×2 shifted for structures and 3×3 shifted for energies, which are extrapolated from a Gaussian smearing of 0.2 eV. Each energy had a search for lower electronic states. rev-vdW-DF2's also tested for a magnet, and the other methods have spin only where it found one. Wavenumbers are with the slab held still, so by the reduced mass the stretch of a bond to one of its atoms is too low, by up to about half where that atom is much the lighter. Reactants and products are each at their lowest found, and apart, from runs that aren't among those timed here. Free molecules and solids were relaxed in rev-vdW-DF2 too, in cells and meshes of their own, and each method has one cutoff for them and the slab. Atoms count as bonded within 1.22 times the sum of their covalent radii plus 0.1 Å, and hollows of different stacking aren't told apart.", "search": "The learned potential PET-MAD began 18 scans and 40 guesses with the bonds half made, and refined the lowest, which it also tried at 24 other places. Another learned potential climbed from 32 copies of the lowest tops. DFT tried 4 of the lowest paths, and a lower one may exist. Moves between sites and conformers are taken to be faster than the step. One calculator jumped between all these structures, which is the likely cause of any warning on its trajectory's energy.", "known_errors": ["Against 15 barriers of small molecules on Ru, Rh, Ir and NiAl, derived from measurements (three are those of functionals that match molecular beams, one of them RPBE), the mean absolute error was 0.41 eV (46% of the mean size) in rev-vdW-DF2, 0.50 (55%) in r²SCAN+rVV10, 0.35 (39%) in optB88-vdW and 0.16 (18%) in RPBE. On average rev-vdW-DF2 put the 7 from the gas 0.56 eV (77%) too low, the 5 splittings on the surface 0.29 eV (31%) too low and the 3 recombinations 0.28 eV (22%) too high. In rev-vdW-DF2, 29 differences between them of over 0.2 eV (0.87 on average) were 58% off, and 86% had the right sign. So rev-vdW-DF2 missed our pass mark (0.2 eV and 25%, with differences under 50% off and 85% right in sign). RPBE met it. Trends between faces are barely tested. No measured case had a halogen, a precursor or a large ligand, or was on Mo or a silicide.", "A random 162 steps were searched again on PET-MAD alone, about three times as hard and from another seed. In rev-vdW-DF2 its top was over 0.1 eV lower (about 14% of a typical barrier) in 24, and that much higher in 11. Only 10 of the lower ones were converged saddles that lead to the products, and those were at most 0.5 eV lower.", "As a test of the program alone, VASP made r²SCAN+rVV10 single points on the same structures for 1099 steps of smaller fragments without spin. Its barriers differed from our DFT code's by a mean 0.004 eV (0.6% of their mean size), and by at most 0.03."], "outcome": "The top is a saddle that was converged on DFT's forces, with a negative curvature along its mode. DFT relaxations from its two sides gave the structures before and after it. Those could stop at 0.05 eV/Å, so either may be a shelf and no true minimum.", "top_above_the_reactants_eV": {"rev-vdW-DF2": 0.42, "r²SCAN+rVV10": 0.45, "optB88-vdW": 0.5, "RPBE": 0.82, "range": "0.40 eV, 73% of their mean size (0.08 eV without RPBE)"}, "top_above_the_free_molecule_eV": {"rev-vdW-DF2": 0.19, "r²SCAN+rVV10": 0.17, "optB88-vdW": 0.26, "RPBE": 0.94, "range": "0.77 eV, 197% of their mean size (0.09 eV without RPBE)", "signs": "agree"}, "reaction_energy_eV": {"rev-vdW-DF2": -1.86, "r²SCAN+rVV10": -1.98, "optB88-vdW": -1.79, "RPBE": -1.42, "range": "0.56 eV, 32% of their mean size (0.19 eV without RPBE)", "signs": "agree"}, "rates": {"about": "By transition-state theory, at kT/h over the highest in free energy of the top and the two sides, with no tunnelling, diffusion or count of equivalent paths. Where two fragments meet, a constant is per site, and is to be multiplied by both coverages. The adsorbate's atoms vibrate harmonically on a rigid slab, with imaginary modes and those under 50 cm⁻¹ raised to that, which understates the entropy of what is loosely bound.", "°C": [200, 300, 400], "forward": {"rev-vdW-DF2_zero_point_change_to_the_top_eV": -0.13, "rev-vdW-DF2_prefactor_over_the_top_at_300_°C_per_s": "2.1e+11", "log10_rate_constant_per_s": {"rev-vdW-DF2": [8.2, 8.7, 9.1], "r²SCAN+rVV10": [7.9, 8.5, 8.9], "optB88-vdW": [7.4, 8.0, 8.5], "RPBE": [3.9, 5.2, 6.1], "range": [4.3, 3.5, 3.0], "range_without_RPBE": [0.8, 0.7, 0.6]}}, "backward": {"rev-vdW-DF2_zero_point_change_to_the_top_eV": -0.02, "rev-vdW-DF2_prefactor_over_the_top_at_300_°C_per_s": "3.7e+13", "log10_rate_constant_per_s": {"rev-vdW-DF2": [-10.6, -6.3, -3.3], "r²SCAN+rVV10": [-12.2, -7.6, -4.4], "optB88-vdW": [-10.7, -6.4, -3.3], "RPBE": [-10.2, -5.9, -3.0], "range": [2.0, 1.7, 1.4], "range_without_RPBE": [1.6, 1.3, 1.1]}}, "from_the_gas": {"about": "Of an ideal gas that is trapped at every collision, and then either leaves or takes this step, on 15 sites a nm².", "collisions_per_site_and_s_at_10_Pa": [20000.0, 18000.0, 17000.0], "log10_chance_per_collision": {"rev-vdW-DF2": [-3.6, -3.3, -3.1], "r²SCAN+rVV10": [-3.5, -3.2, -3.0], "optB88-vdW": [-4.4, -4.0, -3.7], "RPBE": [-11.6, -10.0, -8.8], "range": [8.1, 6.8, 5.8], "range_without_RPBE": [0.9, 0.8, 0.7]}}}, "in_rev-vdW-DF2": {"apart": {"CH4*": "no bond to the slab", "CH3*": "C to 3 Ti", "H*": "H to 3 Ti"}, "along_the_path": {"before": {"eV_against_the_top_on_the_structures_mesh": -0.24, "parting_C1–H3_Å": 1.15, "bonded": "no bond to the slab"}, "top": {"eV_against_the_top_on_the_structures_mesh": 0.0, "parting_C1–H3_Å": 1.51, "bonded": "C to 3 Ti; H to 3 Ti"}, "after": {"eV_against_the_top_on_the_structures_mesh": -1.57, "parting_C1–H3_Å": 2.85, "bonded": "C to 3 Ti"}}, "at_the_top": {"bonds_to_the_slab_Å": {"C1–Ti(s)": [2.6, 2.6, 2.6], "H3–Ti(s)": [1.86, 1.86, 1.86]}, "own_bonds_Å": {"C1–H2": 1.11, "C1–H4": 1.11, "C1–H5": 1.11}, "bader_charge_e": "not given, as its basins were doubtful", "work_function_eV": {"clean": 4.54, "with_it": 4.3}, "d_band_centre_of_the_bonded_atoms_when_clean_eV": 0.95, "moment_of_the_cell_μB": {"clean": 2.07, "with_it": 1.07}, "largest_move_of_a_slab_atom_Å": 0.1, "wavenumbers_cm-1": "1068i 165 170 217 411 588 588 1157 1317 1319 1390 1392 2863 2937 2938", "structure_Å": "C1 0.00 0.00 1.69; H2 0.90 0.52 2.07; H3 0.00 0.00 0.18; H4 -0.90 0.52 2.07; H5 0.00 -1.04 2.07; Ti(s) 0.00 -1.82 -0.17; Ti(s) -1.58 0.91 -0.17; Ti(s) 1.58 0.91 -0.17"}}, "notes": ["In RPBE the reactant lies above the free molecule at this structure, so that method's rates here mean little.", "No barrier was sought between the gas and its adsorbed state."], "doubts": ["Some of these results are doubtful; see the notes after them."], "notes_on_the_results": {"doubts": ["CH4* has no spin in r²SCAN+rVV10, which would make the slab a stronger magnet. Its energy includes rev-vdW-DF2's change with spin less the clean slab's, of -0.01 eV.", "CH4* had the program's warning on its electronic state: unconfirmed state.", "CH3* has no spin in r²SCAN+rVV10, which would make the slab a stronger magnet. Its energy includes rev-vdW-DF2's change with spin less the clean slab's, of -0.03 eV.", "CH3* had the program's warning on its electronic state: unconfirmed state.", "H* has no spin in r²SCAN+rVV10, which would make the slab a stronger magnet. Its energy includes rev-vdW-DF2's change with spin less the clean slab's, of -0.03 eV.", "H* had the program's warning on its electronic state: changed order, unconfirmed state.", "The top has no spin in r²SCAN+rVV10, which would make the slab a stronger magnet. Its energy includes rev-vdW-DF2's change with spin less the clean slab's, of -0.03 eV.", "The top had the program's warning on its electronic state: changed order, unconfirmed state."]}, "run_times": ["a search for a fragment's poses with the learned potential PET-MAD (95 atoms): 403 s on 16 vCPUs (Intel Xeon).", "a search for a step's saddles with the learned potential PET-MAD (95 atoms): 906 s on 16 vCPUs (AMD EPYC).", "rev-vdW-DF2 search for a saddle and its ends in our DFT code, with the learned potential PET-MAD choosing the steps, 2 runs (95 atoms): 3,224 to 3,325 s each on 16 vCPUs (AMD EPYC, Intel Xeon).", "rev-vdW-DF2 relaxation of a slab in our DFT code (90 atoms): 360 s on 16 vCPUs (AMD EPYC).", "rev-vdW-DF2 single point on a slab in our DFT code, with a search for lower electronic states, 5 runs (90 to 95 atoms): 38 to 9,352 s each on 16 vCPUs (AMD EPYC, Intel Xeon).", "r²SCAN+rVV10 single point on a slab in our DFT code, with a search for lower electronic states, 2 runs (90 to 95 atoms): 293 to 334 s each on 16 vCPUs (Intel Xeon).", "optB88-vdW single point on a slab in our DFT code, with a search for lower electronic states, 2 runs (90 to 95 atoms): 889 to 1,237 s each on 16 vCPUs (AMD EPYC).", "RPBE single point on a slab in our DFT code, with a search for lower electronic states, 2 runs (90 to 95 atoms): 976 to 1,175 s each on 16 vCPUs (AMD EPYC).", "searches for saddles and their ends with a learned potential, and not DFT (95 atoms): 37 s on one shared H100.", "rev-vdW-DF2 force constants of an adsorbate by finite differences in our DFT code (95 atoms): 1,904 s on 16 vCPUs (Intel Xeon)."]}